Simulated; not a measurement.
{"formula": "PbMnPa2O8", "space_group": "Cmmm", "property": "relaxed structure and formation energy", "method": {"name": "r²SCAN", "program": "dft", "known_error": "On compounds of Pa to Cm in our tests, with or without rVV10, it missed over 50 measured formation enthalpies by 0.07 to 0.08 eV per atom and 147 volumes by 2.2% on average. Its competing phases and elements may have used any of our builds. Put on one zero, their energies agreed within 0.13 meV per atom in nine of ten, but about one magnetic run in fifty ended in another state."}, "notes": ["A learned potential took the relaxation's first steps, and DFT finished it. No distortion of lower symmetry was looked for, except any that an order of spins or orbitals brings, so the crystal may be unstable against one.", "The values with spin–orbit coupling rest on a further run, with no atom moved and the spins started along c. All the others leave it out. With Pa to Cm we haven't tested the coupling's effect on the formation energy against measurement, and it can differ much between functionals and between programs.", "The hull is built from a list of measured and predicted phases of these elements, in the same method. Most of those were relaxed by a learned potential and then loosely by DFT, which in a few left the potential's cell as it was.", "In our tests the cohesive energies of 22 transition metals missed by 0.4 eV per atom on average, and a compound carries its elements' errors in proportion.", "In our tests the cohesive energies of Th to Cm missed by up to 1 eV per atom.", "Without spin–orbit coupling, which lowers free atoms of Tl, Pb, Bi and Po, the cohesive energy is too high.", "A label such as O1 counts that element's sites, in the structure's order.", "Our list of phases has no other structure of this formula, so none was compared.", "Few compounds of Pa have been made, so a missing competing phase is likelier than usual.", "Protactinium has no stable isotope, so this crystal is radioactive.", "Its gap is called direct or indirect in the zone of the magnetic cell, which is twice as large as the crystal's primitive cell and folds its bands.", "r²SCAN can choose the wrong magnetic order, or give one to a crystal that really has none."], "caution": "Some of these results are doubtful; see the notes after them.", "values": {"formation_energy_eV_per_atom": -2.781, "energy_above_hull_meV_per_atom": 208, "cohesive_energy_eV_per_atom": 6.24, "band_gap_eV": 0.12, "gap_is_direct": false, "least_direct_gap_eV": 0.47, "density_g_per_cm3": 8.05, "volume_Å3_per_atom": 14.64, "magnetic_order": "antiferromagnetic", "kind_of_order_is_decided_in_this_method": true, "net_moment_μB_per_formula_unit": 0.0, "formation_energy_with_spin_orbit_eV_per_atom": -2.774, "band_gap_with_spin_orbit_eV": 0.12, "dimensions_of_bonding": 3, "is_polar": false, "nearest_neighbours_Å": {"Mn–O": 1.94, "Pa–O": 2.14, "Pb–O": 2.35}, "neighbours": {"Pb": "6 O (2 at 2.35 and 4 at 2.40 Å)", "Mn": "6 O (4 at 1.94 and 2 at 2.33 Å) [MnO₆ octahedron, uneven bonds, angles 84 to 96°]", "Pa": "6 O (2 at 2.14, 2 at 2.18 and 2 at 2.21 Å) [PaO₆ octahedron, angles 72 to 106°]", "O1": "2 Pa at 2.21 Å and 1 Pb at 2.35 Å", "O2": "2 Pa at 2.14 Å and 1 Mn at 2.33 Å", "O3": "1 Mn at 1.94 Å, 1 Pa at 2.18 Å and 1 Pb at 2.40 Å"}, "shortest_distances_of_other_pairs_Å": {"Pa–Pa": 3.35, "Pb–Mn": 3.47, "Mn–Pa": 3.85, "Pb–Pa": 3.9}, "lowest_mixture_of_other_formulas": [{"formula": "PbPa2O6", "space_group": "P-3m1", "share_of_atoms": 0.75, "formation_energy_eV_per_atom": -3.316, "structure_is_by_analogy": true}, {"formula": "MnO2", "space_group": "P4_2/mnm", "share_of_atoms": 0.25, "formation_energy_eV_per_atom": -2.008, "structure_is_from": "the Materials Project"}], "energy_above_that_mixture_meV_per_atom": 208}, "structure": {"cell": {"a": 6.931, "b": 7.311, "c": 6.936}, "sites": [["Pb", "2a", 0, 0, 0], ["Mn", "2d", 0, 0, 0.5], ["Pa", "4l", 0, 0.5, 0.2582], ["O", "4i", 0, 0.3219, 0], ["O", "4j", 0, 0.3186, 0.5], ["O", "8o", 0.187, 0, 0.2913]], "relaxed_in": "r²SCAN", "before_relaxation": {"source": "a calculated one from the Alexandria database", "space_group": "Cmmm", "cell": {"a": 7.028, "b": 7.402, "c": 6.982}, "sites": [["Pb", "2a", 0, 0, 0], ["Mn", "2d", 0, 0, 0.5], ["Pa", "4l", 0, 0.5, 0.2577], ["O", "4i", 0, 0.3234, 0], ["O", "4j", 0, 0.3208, 0.5], ["O", "8o", 0.1897, 0, 0.2876]]}}, "notes_on_the_results": {"notes": ["Through its 6 O, Pb shares edges with 2 Mn, and corners with 8 Pa. Through its 6 O, Mn shares edges with 2 Pb, and corners with 8 Pa. Through its 6 O, Pa shares edges with 2 Pa, and corners with 4 Pb and 4 Mn.", "The formation energy is relative to fcc Pb, antiferromagnetic δ-Mn (lower in r²SCAN than its usual form), tetragonal Pa and O₂ molecules.", "Spin–orbit coupling changes the gap by at most a third, and on average narrows the direct gaps by under a third of the least one, so the bands are taken not to be inverted by it.", "Without a U, the gap in r²SCAN of a compound with moments on an open d shell can be several times too narrow."]}, "run_times": {"relaxation_and_ground_state": ["The learned potential PET-OMat, first guess at the structure, which DFT may not use (12 atoms): 10 s on 4 vCPUs (AMD EPYC).", "r²SCAN single point, 4 runs (12 atoms, spin-polarised): from 18 s (150 k-points, light settings) to 19 s (192 k-points, light settings) on 4 vCPUs (Intel Xeon), summing to 75 s.", "r²SCAN single point, 10 runs (spin-polarised): from 8 s (12 atoms, 256 k-points, light settings) to 62 s (48 atoms, 48 k-points, light settings) on 16 vCPUs, summing to 4.5 min.", "r²SCAN relaxation, 2 runs (spin-polarised): 18 s (12 atoms, 216 k-points, 6 steps) and 49 s (24 atoms, 250 k-points, 5 steps) on 16 vCPUs (Intel Xeon).", "r²SCAN single point with band energies, 3 runs (24 atoms, spin-polarised): from 16 s (36 k-points, bands at 13 k-points) to 33 s (250 k-points, bands at 33 k-points) on 16 vCPUs, summing to 73 s.", "r²SCAN+SOC single point with band energies, 2 runs (24 atoms, 36 k-points): 40 s (with a search for the band edges over many further k-points) and 63 s (bands at 13 k-points) on 16 vCPUs (Intel Xeon).", "Together these used 2.4 vCPU-hours."]}}